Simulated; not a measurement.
{"formula": "MgIrZn", "space_group": "Imma", "property": "Bader charges", "method": {"name": "r²SCAN, with Bader's analysis of the density", "program": "our DFT code", "known_error": "In our tests on over 100 crystals, our DFT code's and VASP's mean charges of an element differed by 0.01 e in the median, and by about 0.3 e at most, in perchlorates, where our DFT code's match a calculation with all the electrons."}, "notes": ["A Bader charge is not an oxidation state: in a salt it's usually smaller, and in an alloy it also counts how the atoms share the space.", "Our own script averages the atoms' charges, and gives any maximum of the density on a bond between two like atoms of a non-metal or metalloid to those atoms.", "Electrons between the atoms, as in an electride, count as an atom's unless the density has a maximum there.", "The values leave out spin–orbit coupling."], "caution": "The crystal's structure or ground state is in some doubt; see the notes after the results.", "values": {"mean_charges_e": {"Mg": 1.61, "Ir": -1.7, "Zn": 0.09}, "mean_basin_volumes_Å3": {"Mg": 6.0, "Ir": 27.0, "Zn": 14.0}}, "structure": {"cell": {"a": 4.922, "b": 5.488, "c": 6.956}, "sites": [["Mg", "4e", 0, 0.25, 0.6381], ["Ir", "4a", 0, 0, 0], ["Zn", "4c", 0.25, 0.25, 0.25]], "relaxed_in": "r²SCAN", "starting_structure": "a calculated one from the Open Quantum Materials Database"}, "ground_state": {"method": "r²SCAN", "program": "our DFT code", "energy_above_hull_meV_per_atom": 0, "magnetic_order": "antiferromagnetic", "kind_of_order_is_decided_in_this_method": false}, "notes_on_the_results": {"notes": ["The remaining notes are on the crystal's structure and ground state.", "The magnetic order is undecided, since the lowest states are too close to rank with confidence. DFT often gives a metal weak moments that the real one lacks, so this one's may not be real.", "Spin–orbit coupling takes the ground state's density of states at the Fermi level from 0.44 to 0.55 per eV per atom.", "Spin–orbit coupling takes the ground state's largest spin moment from 0.19 to 0.06 μB."]}, "run_times": {"this_property": ["Our DFT code, r²SCAN single point with Bader charges (12 atoms, 500 k-points, spin-polarised): 57 s on 16 vCPUs (AMD EPYC)."]}}